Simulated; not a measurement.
{"material": "amorphous SiO₂/largely crystalline HfO₂ with an oxide layer of 75% Nb and 25% Mg", "family": "dipole layers between amorphous silica and largely crystalline hafnia", "design": {"dopant": "Mg", "codopant": "Nb", "share": 75}, "added_cations_1e14_per_cm2": {"Mg": 1.81, "Nb": 5.44}, "method": "Learned potentials made this structure. NEP89 quenched the two films, and PET-MAD relaxed them, and then, with every mass set to 25 u, melted the middle of the stack at 5000 K, held it at 3200 K for 4.5 ps, cooled it to 1400 K in 9 ps and then to 100 K, and relaxed it. r²SCAN at 500 eV (PAW, Γ point, dipole correction) then relaxed it for up to 12 steps, towards 0.12 eV/Å. Atoms tagged 0 stayed where the potentials put them, and those tagged 2 moved as one body. The undoped stacks' and crystalline oxides' values were calculated beforehand in the DFT code, with the same PAW files. A threshold shift is the vacuum step of a blank, which is the same stack with a layer of HfO₂, less this stack's.", "check_against_measurements": "This method missed its check: for six elements, differences between mean shifts were 0.32 V off, where 0.25 was allowed and predicting no change gives 0.44. That supports a large change's direction, and not its size. The other quantities are unchecked. No measured shift was compared for Nb.", "limits": "There is no silicon channel, gate metal or fixed charge, and the layer was put at the interface by hand. The potentials have no explicit long-range electrostatics. PET-MAD's energies favour large dipoles more than r²SCAN's do, so it probably exaggerates differences between layers. The slab's free faces can set its gap. The melt's height is fixed by an assumed volume for each oxide, which the added thickness mostly repeats.", "note": "This is one small glass. Its step scatters from glass to glass by 0.6 to 1.2 V, depending on the layer, so only the mean of many is a prediction. A state's shares are as the DFT code divides it among the atoms, and another division would give other shares.", "zero_of_the_shifts": "The blank only adds HfO₂ to HfO₂, which should shift nothing, yet its vacuum step lies 0.26 ± 0.05 V from that of the stack with no layer, for an unknown cause. So the zero of these shifts is unsure by about that much, and those from the blank were mostly more negative than the measured ones. This layer's mean shift is negative from the blank and positive from the stack with no layer, so the calculation doesn't show which way it moves a threshold.", "threshold_shift_of_all_cells_V": {"mean": -0.23, "standard_error": 0.07, "cells": 128, "mean_from_the_stack_with_no_layer": 0.035}, "r2SCAN": {"vacuum_step_hafnia_less_silica_eV": -0.967, "slab_gap_eV": 2.366, "highest_filled_state_shares": {"O": 0.95, "Si": 0.0, "Hf": 0.05, "Nb": 0.0, "Mg": 0.0}, "lowest_empty_state_shares": {"O": 0.33, "Si": 0.01, "Hf": 0.02, "Nb": 0.64, "Mg": 0.0}, "threshold_shift_V": -0.693, "largest_force_left_eV_per_angstrom": 0.397, "dopants": {"Mg": {"effective_coordination_number": 3.23, "oxygen_bond_angstrom": 1.985, "share_of_its_oxygens_on_Si": 0.57, "share_of_its_oxygens_on_Hf": 0.14}, "Nb": {"effective_coordination_number": 4.62, "oxygen_bond_angstrom": 1.922, "share_of_its_oxygens_on_Si": 0.22, "share_of_its_oxygens_on_Hf": 0.61}}, "Si_O_Si_bridges": 41, "oxygens_on_one_Si": 14, "O_O_bonds": 0}, "structure_from_the_learned_potentials": {"cell_angstrom": [10.5, 10.5, 29.0], "elements": "O O O O O O Si O O O O Si O Si O O O O O O Si Si O O O Si O O Si Si O O Si O O O Si Si O O O Si O Si O Si O O O O O Si Si Si O O Si Si O Si O Si O Si O O O Si O O O Si O Hf Hf O O Hf O Hf Hf O O Hf O O Hf O O O O O Hf Hf Hf O O O O O O Hf O Hf O O O Hf O Hf O Hf Hf Hf O O Hf O O O O O O Hf O O O O O O O O Hf O O O Hf Hf O O Hf Hf O O Nb O Nb O Nb O Mg O O O Mg O Nb O O O O O O Nb O O O O Nb", "tags": "0111001010010010101010111001010000101100101101000110011100100100110111011222112211222222211111112221222212221112211111212111122211211221212221111111111111111111111111111", "positions_angstrom": [[5.513, 0.102, 5.357], [9.835, 0.584, 9.669], [0.321, 7.004, 11.551], [6.248, 7.26, 10.165], [1.048, 9.253, 6.12], [4.401, 6.578, 8.245], [4.372, 3.548, 9.476], [0.268, 1.223, 5.316], [3.923, 9.757, 14.839], [9.171, 1.807, 7.302], [7.974, 6.078, 5.188], [7.06, 8.254, 17.89], [6.774, 4.021, 6.166], [9.333, 6.546, 7.929], [5.699, 7.659, 17.256], [2.059, 8.61, 8.434], [9.189, 8.894, 10.791], [5.366, 3.629, 8.247], [9.329, 6.526, 9.512], [2.837, 3.448, 8.807], [5.053, 7.725, 9.188], [8.251, 4.642, 5.966], [4.79, 4.714, 10.54], [10.117, 4.724, 12.392], [3.266, 1.701, 14.656], [6.03, 10.327, 8.371], [4.247, 4.987, 6.203], [6.345, 0.128, 9.893], [10.263, 1.562, 8.454], [2.564, 9.2, 9.823], [8.074, 7.434, 7.375], [4.642, 2.486, 5.948], [9.298, 1.867, 5.682], [9.106, 3.44, 5.244], [10.22, 0.369, 12.274], [2.879, 0.58, 5.856], [4.257, 0.65, 13.981], [0.968, 5.57, 12.0], [4.71, 0.629, 7.83], [7.489, 8.835, 5.261], [2.273, 7.816, 16.557], [4.408, 0.924, 6.24], [3.857, 8.272, 10.194], [3.408, 1.304, 10.962], [7.22, 0.104, 7.317], [5.434, 4.701, 12.032], [5.75, 8.758, 8.134], [9.016, 5.047, 7.355], [2.831, 7.26, 6.3], [2.063, 2.213, 11.064], [1.253, 9.394, 10.76], [1.318, 0.357, 6.236], [1.547, 7.996, 7.027], [1.625, 3.358, 9.937], [6.9, 4.03, 12.316], [1.56, 4.774, 10.703], [7.268, 7.373, 5.941], [4.265, 6.544, 6.623], [6.509, 8.793, 12.43], [5.257, 3.793, 6.635], [1.049, 0.831, 7.773], [6.552, 7.384, 11.75], [5.643, 7.14, 5.981], [7.098, 10.354, 5.705], [4.601, 2.255, 10.45], [3.175, 0.184, 9.856], [0.276, 7.023, 7.309], [10.285, 10.093, 10.856], [4.353, 4.056, 13.067], [0.272, 2.945, 9.166], [8.124, 0.929, 5.044], [9.401, 7.312, 10.897], [0.698, 4.897, 17.562], [0.376, 1.827, 23.526], [0.377, 7.082, 23.524], [5.629, 2.98, 23.947], [10.244, 6.98, 15.592], [2.001, 3.497, 18.492], [9.13, 8.232, 23.949], [9.128, 9.667, 22.42], [0.157, 0.614, 19.742], [5.564, 9.675, 20.309], [2.122, 8.229, 23.95], [7.376, 7.083, 23.529], [7.376, 0.578, 21.939], [3.876, 0.578, 21.937], [2.127, 4.416, 22.427], [5.627, 8.231, 23.956], [9.127, 5.789, 23.897], [4.976, 1.094, 16.571], [3.314, 1.837, 18.512], [7.221, 2.108, 16.928], [8.391, 5.002, 13.227], [1.912, 8.655, 18.444], [4.182, 8.228, 16.135], [5.593, 5.035, 20.376], [7.38, 3.304, 22.132], [3.877, 5.829, 21.942], [0.38, 5.82, 21.944], [8.148, 6.724, 11.821], [0.378, 3.295, 22.135], [3.876, 7.08, 23.528], [5.624, 0.54, 23.894], [2.126, 9.665, 22.419], [9.545, 8.98, 13.983], [0.377, 8.544, 22.126], [2.13, 5.787, 23.898], [5.628, 4.42, 22.423], [3.21, 7.459, 19.32], [4.032, 0.316, 19.716], [6.897, 3.925, 18.591], [5.626, 9.668, 22.425], [9.13, 4.418, 22.426], [7.405, 5.606, 19.803], [8.441, 7.905, 17.034], [0.479, 2.541, 19.334], [5.347, 2.862, 17.811], [3.604, 9.754, 17.766], [2.125, 2.977, 23.955], [9.765, 2.685, 16.835], [3.877, 3.303, 22.138], [1.134, 10.476, 15.274], [7.281, 7.549, 19.316], [3.779, 5.704, 19.864], [0.311, 2.264, 14.146], [9.126, 0.537, 23.893], [3.878, 8.551, 22.139], [0.376, 0.57, 21.941], [3.998, 6.498, 15.057], [9.139, 9.822, 20.282], [7.376, 5.83, 21.945], [2.005, 5.947, 13.142], [2.683, 0.802, 16.461], [9.127, 2.979, 23.952], [5.625, 5.789, 23.897], [5.71, 1.542, 19.393], [7.377, 1.834, 23.522], [8.871, 3.307, 18.499], [7.376, 8.551, 22.138], [2.125, 0.535, 23.891], [3.876, 1.83, 23.523], [7.307, 0.196, 19.817], [2.213, 4.55, 20.255], [2.121, 10.01, 20.208], [3.736, 4.657, 14.753], [8.685, 1.561, 19.359], [8.39, 8.049, 15.061], [5.641, 6.256, 12.476], [0.267, 3.464, 15.525], [4.832, 3.836, 15.923], [6.118, 0.001, 11.738], [8.985, 4.449, 20.253], [9.258, 4.431, 14.928], [7.055, 9.912, 17.892], [1.619, 6.718, 14.906], [1.785, 2.537, 16.661], [10.199, 0.385, 14.191], [5.882, 0.904, 14.059], [3.922, 4.393, 18.291], [0.23, 7.559, 18.686], [6.914, 9.201, 15.372], [1.908, 4.657, 15.288], [8.596, 5.477, 17.94], [10.079, 6.428, 17.414], [4.033, 0.56, 12.322], [7.681, 6.535, 14.364], [0.941, 10.45, 18.015], [8.568, 0.771, 15.025], [6.74, 0.657, 15.891]]}, "structure_after_r2SCAN": {"cell_angstrom": [10.5, 10.5, 29.0], "elements": "O O O O O O Si O O O O Si O Si O O O O O O Si Si O O O Si O O Si Si O O Si O O O Si Si O O O Si O Si O Si O O O O O Si Si Si O O Si Si O Si O Si O Si O O O Si O O O Si O Hf Hf O O Hf O Hf Hf O O Hf O O Hf O O O O O Hf Hf Hf O O O O O O Hf O Hf O O O Hf O Hf O Hf Hf Hf O O Hf O O O O O O Hf O O O O O O O O Hf O O O Hf Hf O O Hf Hf O O Nb O Nb O Nb O Mg O O O Mg O Nb O O O O O O Nb O O O O Nb", "tags": "0111001010010010101010111001010000101100101101000110011100100100110111011222112211222222211111112221222212221112211111212111122211211221212221111111111111111111111111111", "positions_angstrom": [[5.513, 0.102, 5.357], [9.854, 0.58, 9.683], [0.131, 6.938, 11.658], [6.198, 7.28, 10.17], [1.048, 9.253, 6.12], [4.401, 6.578, 8.245], [4.361, 3.514, 9.466], [0.268, 1.223, 5.316], [3.364, 9.605, 14.685], [9.171, 1.807, 7.302], [7.974, 6.078, 5.188], [6.347, 7.862, 17.834], [6.774, 4.021, 6.166], [9.333, 6.546, 7.929], [4.9, 7.296, 17.382], [2.059, 8.61, 8.434], [9.091, 8.827, 10.67], [5.366, 3.629, 8.247], [9.303, 6.46, 9.513], [2.837, 3.448, 8.807], [5.023, 7.748, 9.177], [8.251, 4.642, 5.966], [4.685, 4.687, 10.532], [9.933, 4.635, 12.488], [2.82, 1.544, 14.474], [6.03, 10.327, 8.371], [4.247, 4.987, 6.203], [6.305, 0.093, 9.909], [10.263, 1.562, 8.454], [2.514, 9.201, 9.824], [8.074, 7.434, 7.375], [4.642, 2.486, 5.948], [9.298, 1.867, 5.682], [9.106, 3.44, 5.244], [10.125, 0.142, 12.295], [2.879, 0.58, 5.856], [3.868, 0.476, 13.899], [0.764, 5.475, 12.015], [4.71, 0.629, 7.83], [7.489, 8.835, 5.261], [1.788, 7.53, 16.323], [4.408, 0.924, 6.24], [3.85, 8.336, 10.194], [3.302, 1.305, 10.898], [7.22, 0.104, 7.317], [5.197, 4.687, 12.072], [5.75, 8.758, 8.134], [9.016, 5.047, 7.355], [2.831, 7.26, 6.3], [2.002, 2.26, 11.046], [1.192, 9.288, 10.757], [1.318, 0.357, 6.236], [1.547, 7.996, 7.027], [1.587, 3.386, 9.901], [6.661, 4.023, 12.395], [1.385, 4.781, 10.679], [7.268, 7.373, 5.941], [4.265, 6.544, 6.623], [6.43, 8.725, 12.51], [5.257, 3.793, 6.635], [1.049, 0.831, 7.773], [6.413, 7.329, 11.766], [5.643, 7.14, 5.981], [7.098, 10.354, 5.705], [4.552, 2.202, 10.424], [3.013, 0.22, 9.775], [0.276, 7.023, 7.309], [10.219, 9.994, 10.82], [4.085, 3.987, 13.015], [0.247, 2.962, 9.12], [8.124, 0.929, 5.044], [9.264, 7.252, 10.899], [0.008, 4.495, 17.324], [-0.506, 1.391, 23.431], [-0.505, 6.646, 23.429], [4.747, 2.544, 23.852], [9.608, 6.972, 15.471], [1.178, 3.108, 18.391], [8.248, 7.796, 23.854], [8.246, 9.231, 22.325], [-0.711, 0.138, 19.646], [4.696, 9.287, 20.198], [1.24, 7.793, 23.855], [6.494, 6.647, 23.434], [6.494, 0.142, 21.844], [2.994, 0.142, 21.842], [1.245, 3.98, 22.332], [4.745, 7.795, 23.862], [8.245, 5.353, 23.803], [4.343, 0.797, 16.535], [2.536, 1.479, 18.34], [6.639, 1.711, 16.946], [8.159, 4.976, 13.264], [1.136, 8.268, 18.162], [3.734, 7.962, 15.95], [4.744, 4.693, 20.265], [6.498, 2.868, 22.038], [2.995, 5.393, 21.847], [-0.502, 5.384, 21.85], [7.993, 6.646, 11.799], [-0.504, 2.859, 22.04], [2.994, 6.644, 23.434], [4.742, 0.104, 23.799], [1.244, 9.229, 22.324], [9.044, 8.69, 13.706], [-0.505, 8.108, 22.031], [1.248, 5.351, 23.804], [4.746, 3.984, 22.328], [2.307, 7.081, 19.232], [3.179, -0.064, 19.612], [6.086, 3.566, 18.519], [4.744, 9.232, 22.33], [8.248, 3.982, 22.331], [6.596, 5.227, 19.713], [7.646, 7.527, 16.856], [-0.294, 2.058, 19.158], [4.534, 2.565, 17.786], [2.827, 9.48, 17.633], [1.243, 2.541, 23.86], [9.031, 2.42, 16.724], [2.995, 2.867, 22.043], [0.66, 10.178, 15.159], [6.645, 7.184, 19.256], [2.914, 5.341, 19.78], [-0.883, 1.92, 14.15], [8.244, 0.101, 23.798], [2.996, 8.115, 22.045], [-0.506, 0.134, 21.846], [3.682, 6.185, 15.031], [8.24, 9.399, 20.207], [6.494, 5.394, 21.85], [1.805, 5.792, 13.172], [2.244, 0.563, 16.265], [8.245, 2.543, 23.857], [4.743, 5.353, 23.802], [4.872, 1.181, 19.33], [6.495, 1.398, 23.427], [8.048, 2.896, 18.414], [6.494, 8.115, 22.043], [1.243, 0.099, 23.796], [2.994, 1.394, 23.428], [6.458, -0.159, 19.77], [1.368, 4.137, 20.144], [1.282, 9.637, 20.053], [3.201, 4.428, 14.662], [7.858, 1.197, 19.36], [7.698, 8.089, 14.938], [5.377, 6.269, 12.416], [-0.355, 3.136, 15.488], [4.172, 3.519, 15.897], [5.89, -0.112, 11.731], [8.125, 4.022, 20.168], [8.86, 4.533, 15.087], [6.336, 9.534, 17.827], [0.975, 6.479, 14.851], [1.093, 2.168, 16.465], [9.699, -0.048, 14.15], [5.49, 0.67, 14.116], [3.098, 4.02, 18.218], [-0.465, 7.003, 18.366], [5.865, 8.738, 15.388], [1.338, 4.337, 15.115], [7.825, 5.077, 17.839], [9.267, 5.986, 17.101], [3.846, 0.462, 12.226], [7.218, 6.493, 14.244], [-0.163, 9.81, 17.963], [7.995, -0.232, 15.302], [6.157, 0.247, 15.979]]}, "run_times": ["melt and quench of 2 cells with the learned potential PET-MAD, 64 runs (169 atoms): 3,470 to 7,090 s each on 4 vCPUs (AMD EPYC, Intel Xeon).", "r²SCAN relaxation, 128 runs (169 atoms): 114 to 1,054 s each on 16 vCPUs (AMD EPYC, Intel Xeon).", "HSE06 single point, 4 runs (169 atoms): 475 to 845 s each on 16 vCPUs (AMD EPYC, Intel Xeon)."]}